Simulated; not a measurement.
{"formula": "NaBH4", "space_group": "P4_2/nmc", "property": "electronic permittivity and Born charges", "method": {"name": "HSE06 perturbation theory, with the ions held, on the structure from r²SCAN", "program": "dft", "known_error": "In our tests of HSE06 on 19 crystals without moments, the electronic permittivity was typically 2% from the measured one, and at worst 35% too low."}, "notes": ["The indices and the reflectance, at normal incidence, hold well below the gap and above the vibrations, and the polarisability is by Clausius and Mossotti's relation. A single permittivity is a mean over directions, and the single index and the reflectance follow from the mean electronic permittivity. The principal indices are listed lowest first, and the birefringence is their spread.", "Tensors have x along a and y in the plane of a and b, and a Born tensor is that of the atom at its site's listed position, with a row for each direction of the field.", "The structure's stability wasn't tested in HSE06.", "The remaining notes are on the crystal's structure and ground state.", "The gap in r²SCAN is typically 20 to 30% too narrow, by our tests."], "structure": {"origin_choice": 2, "cell": {"a": 4.294, "c": 5.802}, "sites": [["Na", "2a", 0.75, 0.25, 0.75], ["B", "2b", 0.75, 0.25, 0.25], ["H", "8g", 0.25, 0.5175, 0.6295]], "relaxed_in": "r²SCAN", "starting_structure": "a calculated one from the Materials Project"}, "values": {"electronic_permittivity": 2.45, "refractive_index": 1.56, "principal_refractive_indices": [1.554, 1.57, 1.57], "birefringence": 0.016, "reflectance_below_the_gap": 0.048, "electronic_polarisability_Å3_per_formula_unit": 4.16, "electronic_permittivity_tensor": [[2.47, 0, 0], [0, 2.47, 0], [0, 0, 2.41]], "born_charges_e": [{"site": "Na", "mean": 1.11, "tensor": [[1.11, 0, 0], [0, 1.11, 0], [0, 0, 1.12]]}, {"site": "B", "mean": 0.19, "tensor": [[0.2, 0, 0], [0, 0.2, 0], [0, 0, 0.16]]}, {"site": "H", "mean": -0.32, "tensor": [[-0.18, 0, 0], [0, -0.47, -0.21], [0, -0.19, -0.32]]}]}, "measured": ["Measured on NaBH4 (cubic, Fm-3m): refractive index 1.542 (at 589 nm).", "Measured on NaBH4 (Fm-3m): refractive index 1.547 (at 589 nm)."], "ground_state": {"method": "r²SCAN", "program": "dft", "energy_above_hull_meV_per_atom": 0, "magnetic_order": "none"}, "run_times": {"this_property": ["HSE06 single point (12 atoms, 36 k-points): 5 s on 16 vCPUs (AMD EPYC).", "HSE06 DFPT permittivity and Born charges with their ground state (12 atoms, 36 k-points, further k-points of its own for the field's response): 15 s on 16 vCPUs (AMD EPYC).", "Together these used 5.3 vCPU-minutes."]}}